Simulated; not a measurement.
{"material": "CuAl with Sb on 2 of 10 Al sites", "family": "alloyed compounds of solder joints and wire bonds", "design": {"compound": "CuAl", "pad_additive": "none", "pad_percent": 40, "solder_additive": "Sb", "solder_percent": 20}, "formula": "Cu5Al4Sb", "started_from": "a measured structure of the plain compound (El-Boragy et al., Journal of the Less-Common Metals 29, 133, 1972; Crystallography Open Database 9017528)", "space_group_of_that_start": "C2/m", "method": "r²SCAN, at 0 K, with the cell and atoms relaxed and without spin–orbit coupling", "check_against_measurements": {"summary": "For plain compounds the change of volume passed its check against diffraction, where differences between two missed by 1.6 percentage points (root mean square, 106 crystals), or 2.1 for those of Fe and Co (19). So did an additive's effect on it in alloys without Fe or Co, missing by 0.8 in 10 series. The heat was compared with calorimetry on 52 crystals, and on 11 additions, whose effects it missed by 3.7 kJ for each mole of atoms, against a bar of 2.5, and the energy above rivals is unchecked.", "properties": {"change of volume": {"bar": "missed, with an error in an additive's effect of 1.01 percentage points in alloys with Fe or Co, the only ones that missed, against a bar of 1 and 1.7 for predicting no change", "least_change_taken_as_resolved": "2.2 percentage points"}, "heat of reaction": {"bar": "missed, with an error in a change of 11 kJ for each mole of atoms, against a bar of 8 and 27 for predicting no change", "least_change_taken_as_resolved": "11.1 kJ/mol of atoms"}}}, "warnings": "The compound is in the lowest of the ordered structures that were tried, which isn't always the one that is known, and it may form only when hot or under pressure. Most measured compounds of Cu, Ni, Fe and Co give out more heat than is calculated, so a positive heat needn't mean that one doesn't form. The rivals are the elements and a list of binary compounds, calculated in the same way, with no solid solutions or ternary compounds. Phonons aren't tested.", "volume_change_on_forming_from_the_solid_elements_percent": -3.27, "heat_of_formation_kJ_per_mole_of_atoms": -9.28, "energy_above_its_rivals_kJ_per_mole_of_atoms": 13.91, "rivals_lowest_mixture_by_shares_of_the_atoms": {"Cu9Al4": 0.52, "CuAl": 0.28, "SbAl": 0.2}, "largest_move_of_an_atom_on_relaxing_angstrom": 0.15, "largest_strain_of_the_cells_shape_percent": 2.7, "passes_the_test_of_stability": false, "test_of_stability": "On relaxing, no atom moves by over 0.6 Å and the cell's shape strains by at most 12%. The crystal also lies at most 5 kJ for each mole of atoms above its rivals, or, if the compound without additives already lies above its own rivals, at most 5 kJ more than that.", "volume_cubic_angstrom_per_atom": 14.747, "density_g_per_cm3": 6.164, "structure_before_relaxing": {"cell_angstrom": [[6.1186, -2.0818, 0.0], [6.1186, 2.0818, 0.0], [-4.0167, 0.0, 5.7471]], "symbols": ["Cu", "Cu", "Cu", "Cu", "Cu", "Al", "Al", "Sb", "Al", "Al"], "fractional_positions": [[-0.0, -0.0, 0.0], [0.109, 0.109, 0.446], [0.891, 0.891, 0.554], [0.256, 0.256, 0.272], [0.744, 0.744, 0.728], [0.5, 0.5, 0.5], [0.155, 0.155, 0.853], [0.845, 0.845, 0.147], [0.382, 0.382, 0.777], [0.618, 0.618, 0.223]]}, "structure_after_relaxing": {"cell_angstrom": [[6.2126, -2.0609, -0.1179], [6.2126, 2.0609, -0.1179], [-4.1881, 0.0, 5.8383]], "symbols": ["Cu", "Cu", "Cu", "Cu", "Cu", "Al", "Al", "Sb", "Al", "Al"], "fractional_positions": [[0.00554, 0.00554, -0.00429], [0.1194, 0.1194, 0.45237], [0.88769, 0.88769, 0.56517], [0.25379, 0.25379, 0.27899], [0.74136, 0.74136, 0.70429], [0.50371, 0.50371, 0.51948], [0.14477, 0.14477, 0.83276], [0.84433, 0.84433, 0.15026], [0.38246, 0.38246, 0.75757], [0.61694, 0.61694, 0.24338]]}, "additives_sites": "One ordered arrangement, the lowest that the learned potential PET-MAD found on relaxing candidates. It also gave the starting volume.", "unused_percentage": "Where the design's additive is \"none\", nothing is added, and the percentage beside it has no effect.", "run_times": ["search of arrangements with the learned potential PET-MAD (20 atoms): 47 s on 16 vCPUs (AMD EPYC).", "r²SCAN relaxation of the cell, 2 runs (10 atoms): 86 to 348 s each on 16 vCPUs (AMD EPYC, Intel Xeon).", "r²SCAN bands in the DFT code (10 atoms): 40 s on 16 vCPUs (Intel Xeon)."]}